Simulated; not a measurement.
{"formula": "Mg2GeBr6", "space_group": "P-31m", "property": "relaxed structure and formation energy", "method": {"name": "r²SCAN+rVV10", "program": "dft", "known_error": "On layered crystals in our tests, it missed measured formation enthalpies by 0.08 eV per atom and volumes by 1.9% on average. Its competing phases and elements may have used any of our builds. Put on one zero, their energies agreed within 0.13 meV per atom in nine of ten, but about one magnetic run in fifty ended in another state."}, "notes": ["A learned potential took the relaxation's first steps, and DFT finished it. No distortion of lower symmetry was looked for, except any that an order of spins or orbitals brings, so the crystal may be unstable against one.", "The hull is built from a list of measured and predicted phases of these elements, in the same method. Most of those were relaxed by a learned potential and then loosely by DFT, which in a few left the potential's cell as it was.", "The formation energy is relative to hcp Mg, diamond Ge and solid Br₂.", "Our list of phases has no other structure of this formula, so none was compared.", "The gap of a halide in r²SCAN+rVV10 is typically 25 to 35% too narrow, by our tests."], "values": {"formation_energy_eV_per_atom": -1.318, "energy_above_hull_meV_per_atom": 10, "cohesive_energy_eV_per_atom": 3.16, "band_gap_eV": 3.46, "gap_is_direct": true, "least_direct_gap_eV": 3.46, "density_g_per_cm3": 4.03, "volume_Å3_per_atom": 27.51, "magnetic_order": "none", "dimensions_of_bonding": 2, "is_polar": false, "nearest_neighbours_Å": {"Mg–Br": 2.68, "Ge–Br": 2.8}, "neighbours": {"Mg": "6 Br at 2.68 Å [MgBr₆ octahedron]", "Ge": "6 Br at 2.80 Å [GeBr₆ octahedron, angles 87 to 93°]", "Br": "2 Mg at 2.68 Å and 1 Ge at 2.80 Å"}, "shortest_distances_of_other_pairs_Å": {"Mg–Mg": 3.9, "Mg–Ge": 3.9}, "lowest_mixture_of_other_formulas": [{"formula": "MgBr2", "space_group": "P-3m1", "share_of_atoms": 0.667, "formation_energy_eV_per_atom": -1.71, "structure_is_from": "the Materials Project"}, {"formula": "GeBr2", "space_group": "P2_1/c", "share_of_atoms": 0.333, "formation_energy_eV_per_atom": -0.563, "structure_is_from": "the Materials Project"}], "energy_above_that_mixture_meV_per_atom": 10}, "structure": {"cell": {"a": 6.75, "c": 6.274}, "sites": [["Mg", "2c", "1/3", "2/3", 0], ["Ge", "1a", 0, 0, 0], ["Br", "6k", 0.3475, 0, 0.243]], "relaxed_in": "r²SCAN+rVV10", "before_relaxation": {"source": "a calculated one from the Alexandria database", "space_group": "P-31m", "cell": {"a": 6.849, "c": 7.012}, "sites": [["Mg", "2c", "1/3", "2/3", 0], ["Ge", "1a", 0, 0, 0], ["Br", "6k", 0.348, 0, 0.2183]]}}, "notes_on_the_results": {"notes": ["Through its 6 Br, Mg shares edges with 3 Mg and 3 Ge. Through its 6 Br, Ge shares edges with 6 Mg.", "The strongest bonds, judged by their lengths, form layers, and the shortest contact between those is Br–Br at 3.83 Å.", "No moments survive from a start with parallel spins.", "The band gap is direct, at A."]}, "run_times": {"relaxation_and_ground_state": ["The learned potential PET-MAD, first guess at the structure, which DFT may not use (9 atoms): 12 s on 4 vCPUs (Intel Xeon).", "r²SCAN+rVV10 single point (9 atoms, 4×4×4 k-mesh, spin-polarised): 9 s on 4 vCPUs (Intel Xeon).", "r²SCAN+rVV10 relaxation (9 atoms, 4×4×4 k-mesh, 7 steps): 12 s on 4 vCPUs (AMD EPYC).", "r²SCAN+rVV10 relaxation (9 atoms, 150 k-points, 2 steps): 4 s on 16 vCPUs (AMD EPYC).", "r²SCAN+rVV10 single point with band energies, 2 runs (9 atoms, 4×4×4 k-mesh): 8 s (bands at 11 k-points) and 13 s (bands at 48 k-points) on 4 vCPUs (Intel Xeon).", "Together these used 4.7 vCPU-minutes."]}}